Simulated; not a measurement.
{"material": "amorphous Si₈₇N₁₃ at 2.555 g/cm³", "family": "covalent amorphous films", "design": {"base": "Si", "second": "N", "second_percent": 13, "third": null, "third_percent": 0, "fourth": null, "fourth_percent": 0, "packing": 105}, "nominal_atomic_percent": {"N": 13.0, "Si": 87.0}, "method": "One cell of this glass, which learned potentials quenched from the melt and DFT then relaxed. One cell's values scatter about the glass's. Springs hindered gas molecules from forming while it was hot, and where there is Si they also hinder any O from bonding to C or H. The density is an input. So fast a quench leaves far more dangling bonds than a real film has, and the composition may really crystallise or unmix. VASP then calculated the cells in r²SCAN+rVV10 at one k-point, without spin. A cell counts as relaxed if no force is over 0.15 eV/Å. A learned potential proposes how the ions follow a strain or a field, and directions in which it slides are pinned. That can leave one cell's modulus a fifth too high. The moduli are Voigt's averages, an upper bound. Neighbours are counted within 0.4 Å of the sum of their covalent radii but not across four-membered rings, and their means are over the atoms other than hydrogen. The mean bond length averages each kind of bond's median, and leaves out bonds to hydrogen. The formation energy is from the elements' crystals and molecules, whose runs had their own cutoff and k-meshes, with no correction. The electrons' responses are plain r²SCAN's. The spectrum is of independent electrons on a finer mesh, with the empty bands raised by HSE06's shift. The index is at 633 nm, from ε∞ in a finite field, with that spectrum's dispersion. A defect's absorption can pull a cell's index below √ε∞.", "check_against_measurements": {"summary": "Against measurements on deposited films, at their measured densities, this method's mean error, and its root-mean-square error in a change, were: Young's modulus 15% high and 31% (9 cases, and 4 with no value); index 31% high and 76% (10 cases, and 7 with no value); dielectric constant κ 4% low and 23% (13 cases, and 1 with no value). Over amorphous materials of all sorts, they were 1% high and 2% for 50 bond lengths, and 1% high and 13% for 53 coordination numbers. The index did no better than predicting no change. No formation energy or thermal conductivity was compared.", "properties": {"Young's modulus": {"bar": "missed, with an error in a change of 31%, against a bar of 22% and 143% for predicting no change", "least_change_taken_as_resolved": "37%"}, "dielectric constant κ": {"bar": "missed, with an error in a change of 23%, against a bar of 15% and 40% for predicting no change", "least_change_taken_as_resolved": "27%"}, "mean bond length": {"bar": "missed, with an error in a change of 2.7% among films, against a bar of 2% and 22% for predicting no change", "least_change_taken_as_resolved": "4%"}, "mean coordination number": {"bar": "missed, with an error in a change of 13% (15% among films), against a bar of 10% and 69% for predicting no change", "least_change_taken_as_resolved": "17%"}}, "failed": {"refractive index": "an error in a change of 76%, against a bar of 3.5% and 18% for predicting no change"}}, "atoms_in_the_cell": {"N": 14, "Si": 90}, "density_g_per_cm3": 2.555, "youngs_modulus_gpa": 127.741, "mean_coordination": 3.846, "mean_bond_length_angstrom": 2.226, "formation_energy_ev_per_atom": 0.067, "pressure_gpa": 2.696, "bulk_modulus_gpa": 90.24, "shear_modulus_gpa": 50.527, "hse06_gap_between_levels_at_gamma_ev": 0.18, "failures": ["It gave no response to a field. Its gap in r²SCAN is under 0.25 eV, which is too narrow for a finite field."], "structure_from_the_learned_potential": {"cubic_cell_side_angstrom": 12.097, "positions_angstrom": {"N": [[6.761, 1.953, 3.933], [4.768, 0.881, 6.977], [5.357, 7.227, 10.115], [8.326, 11.465, 0.336], [7.516, 10.112, 5.91], [8.353, 8.205, 4.142], [2.342, 2.581, 1.787], [8.079, 9.81, 10.242], [4.644, 3.458, 2.979], [5.706, 1.539, 1.208], [7.526, 5.599, 4.881], [0.987, 2.199, 11.472], [3.132, 0.642, 3.515], [2.156, 4.736, 0.151]], "Si": [[8.762, 6.689, 9.685], [7.63, 8.315, 1.032], [6.364, 0.884, 7.686], [10.459, 5.729, 3.172], [6.35, 10.842, 3.009], [3.797, 11.61, 6.546], [7.353, 4.561, 1.655], [3.975, 8.284, 9.826], [0.3, 10.971, 0.432], [10.163, 0.912, 4.582], [2.688, 8.329, 6.404], [3.328, 11.185, 4.307], [2.171, 7.497, 8.517], [5.113, 5.799, 7.141], [1.539, 0.237, 6.662], [3.951, 3.127, 9.857], [10.845, 9.183, 0.033], [8.22, 9.536, 8.544], [2.156, 6.978, 2.684], [9.86, 6.72, 6.623], [1.288, 3.358, 0.67], [0.133, 8.197, 9.512], [3.594, 4.104, 7.773], [4.49, 10.532, 9.483], [4.403, 9.681, 2.92], [6.863, 10.564, 0.8], [1.149, 9.095, 2.564], [2.311, 1.681, 4.736], [10.298, 4.594, 7.438], [0.814, 5.311, 5.931], [2.94, 3.384, 3.214], [10.67, 12.016, 10.162], [4.49, 9.578, 7.292], [8.753, 8.494, 11.158], [8.809, 0.395, 1.66], [5.426, 0.28, 12.062], [11.502, 6.89, 5.038], [7.992, 11.305, 7.084], [6.699, 0.956, 2.538], [6.48, 4.575, 5.814], [5.491, 3.038, 4.428], [3.872, 4.396, 11.805], [6.379, 6.219, 9.138], [11.742, 1.111, 11.846], [0.54, 8.929, 5.626], [1.953, 1.804, 10.018], [2.31, 0.849, 1.982], [8.439, 11.449, 10.713], [0.162, 12.081, 2.544], [7.836, 2.82, 10.451], [2.375, 5.35, 4.292], [3.997, 6.73, 5.28], [6.177, 6.607, 1.487], [1.618, 5.32, 8.105], [1.613, 6.343, 0.504], [4.079, 2.315, 6.212], [12.027, 10.631, 7.114], [1.071, 10.673, 4.248], [7.908, 7.174, 5.465], [6.039, 4.127, 10.113], [9.024, 3.015, 8.487], [8.038, 9.918, 4.294], [4.923, 6.49, 11.659], [11.577, 3.726, 2.301], [5.337, 3.263, 1.356], [12.046, 2.211, 4.101], [11.768, 7.098, 11.577], [8.308, 2.379, 4.683], [11.837, 4.362, 9.15], [3.099, 7.933, 11.916], [0.639, 2.156, 8.039], [4.521, 7.382, 3.074], [2.904, 9.771, 1.128], [9.233, 7.752, 2.681], [8.487, 4.609, 3.783], [10.595, 1.332, 8.371], [10.173, 11.998, 6.642], [11.81, 3.334, 6.171], [10.913, 9.284, 2.331], [10.353, 5.363, 10.818], [8.993, 3.903, 0.045], [9.815, 11.139, 3.262], [6.71, 8.804, 6.801], [10.114, 8.125, 8.377], [10.21, 2.223, 1.1], [0.27, 10.529, 9.469], [3.132, 11.799, 0.088], [7.494, 2.74, 6.848], [2.362, 11.554, 9.965], [6.679, 0.78, 10.076]]}}, "structure_relaxed_by_dft": {"cubic_cell_side_angstrom": 12.097, "positions_angstrom": {"N": [[6.769, 1.965, 3.887], [4.757, 0.903, 6.928], [5.385, 7.226, 10.076], [8.33, 11.452, 0.303], [7.506, 10.107, 5.876], [8.323, 8.197, 4.108], [2.301, 2.579, 1.793], [8.114, 9.826, 10.207], [4.614, 3.406, 2.949], [5.714, 1.501, 1.186], [7.542, 5.596, 4.861], [0.953, 2.237, 11.464], [3.077, 0.615, 3.514], [2.09, 4.737, 0.153]], "Si": [[8.798, 6.698, 9.708], [7.607, 8.311, 0.987], [6.351, 0.889, 7.645], [10.48, 5.727, 3.18], [6.342, 10.804, 2.956], [3.789, 11.606, 6.559], [7.337, 4.571, 1.649], [4.004, 8.309, 9.902], [0.209, 11.176, 0.574], [10.164, 0.903, 4.548], [2.707, 8.292, 6.441], [3.331, 11.157, 4.322], [2.192, 7.526, 8.582], [5.169, 5.756, 7.158], [1.554, 0.292, 6.785], [3.981, 3.107, 9.887], [10.892, 9.247, 0.017], [8.25, 9.537, 8.509], [2.17, 6.924, 2.745], [9.848, 6.716, 6.598], [1.22, 3.363, 0.685], [0.122, 8.23, 9.503], [3.604, 4.106, 7.806], [4.496, 10.561, 9.583], [4.406, 9.652, 2.935], [6.847, 10.545, 0.733], [1.144, 9.023, 2.543], [2.244, 1.614, 4.77], [10.293, 4.6, 7.407], [0.822, 5.318, 6.006], [2.923, 3.368, 3.207], [10.638, 12.084, 10.098], [4.499, 9.58, 7.341], [8.795, 8.523, 11.157], [8.812, 0.367, 1.643], [5.446, 0.278, 11.993], [11.53, 6.888, 5.051], [7.96, 11.314, 7.056], [6.703, 0.918, 2.531], [6.499, 4.554, 5.771], [5.497, 3.036, 4.394], [3.773, 4.398, 11.791], [6.446, 6.232, 9.11], [11.666, 1.175, 11.788], [0.548, 8.921, 5.69], [1.971, 1.821, 10.045], [2.301, 0.838, 1.954], [8.46, 11.473, 10.677], [0.149, 12.065, 2.7], [7.854, 2.846, 10.426], [2.366, 5.3, 4.37], [4.023, 6.677, 5.322], [6.145, 6.614, 1.466], [1.648, 5.341, 8.18], [1.612, 6.354, 0.548], [4.077, 2.357, 6.181], [12.027, 10.686, 7.104], [1.105, 10.573, 4.227], [7.897, 7.179, 5.446], [6.082, 4.236, 10.289], [9.008, 3.059, 8.464], [8.022, 9.915, 4.255], [5.046, 6.309, 11.548], [11.535, 3.715, 2.274], [5.33, 3.231, 1.328], [12.037, 2.236, 4.098], [11.786, 7.146, 11.592], [8.323, 2.39, 4.632], [11.828, 4.392, 9.153], [3.211, 7.849, 12.012], [0.629, 2.208, 8.088], [4.525, 7.355, 3.11], [2.909, 9.737, 1.136], [9.209, 7.718, 2.658], [8.509, 4.605, 3.759], [10.576, 1.385, 8.311], [10.142, 12.014, 6.62], [11.813, 3.33, 6.19], [10.908, 9.222, 2.314], [10.389, 5.382, 10.841], [8.974, 3.944, 0.034], [9.811, 11.102, 3.234], [6.717, 8.801, 6.792], [10.12, 8.105, 8.348], [10.146, 2.234, 1.078], [0.231, 10.568, 9.474], [3.17, 11.778, 0.093], [7.519, 2.711, 6.802], [2.33, 11.57, 9.99], [6.712, 0.807, 10.037]]}}, "run_times": ["melt and quenches on learned NEPs in LAMMPS, and an anneal on PET-MAD-S 1.6, 6 runs (97 to 104 atoms): 2,373 to 6,243 s each on 4 vCPUs (AMD EPYC, Intel Xeon).", "r²SCAN+rVV10 relaxation in VASP, 6 runs (97 to 104 atoms): 362 to 952 s each on 16 vCPUs (AMD EPYC, Intel Xeon).", "r²SCAN response to a field in VASP, with no result, 2 runs: 66 to 132 s each on 16 vCPUs (Intel Xeon).", "r²SCAN+rVV10 elastic constants in VASP, 6 runs (97 to 104 atoms): 795 to 2,028 s each on 16 vCPUs (AMD EPYC, Intel Xeon).", "HSE06 levels in VASP, 4 runs (97 to 104 atoms): 103 to 188 s each on 16 vCPUs (AMD EPYC, Intel Xeon).", "r²SCAN optical spectrum in VASP, 4 runs (97 to 104 atoms): 498 to 670 s each on 16 vCPUs (AMD EPYC, Intel Xeon).", "r²SCAN response to a field in VASP, 2 runs (97 atoms): 2,117 to 2,735 s each on 16 vCPUs (AMD EPYC).", "r²SCAN+rVV10 force constants in VASP, 2 runs (97 atoms): 480 to 900 s each on 16 vCPUs (AMD EPYC, Intel Xeon)."]}